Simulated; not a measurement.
{"title": "First ligand exchange, on hydroxylated bixbyite Y₂O₃(111), with 3.1 bridging OH per nm²: SiH₃(NiPr₂) binds at O–H and loses NiPr₂ as HNiPr₂", "sort": "first ligand exchange", "process": "Steps of this sort occur in a precursor's half-cycle of atomic layer deposition. These molecules and this surface are one of many combinations that were calculated for comparison, and need not be a working process.", "equation": "O–H* + SiH₃(NiPr₂) → O–SiH₃* + HNiPr₂", "notation": "A star marks what is bound to the surface. NiPr₂ is diisopropylamido.", "surface": "hydroxylated bixbyite Y₂O₃(111), with 3.1 bridging OH per nm²", "molecules": ["SiH₃(NiPr₂), (diisopropylamino)silane (DIPAS)", "HNiPr₂, diisopropylamine"], "series": [{"series": "on several surfaces: SiH₃(NiPr₂) binds at X–H and loses NiPr₂ as HNiPr₂", "what_changes": "the surface", "here": "hydroxylated bixbyite Y₂O₃(111), with 3.1 bridging OH per nm²"}], "method": {"slab": "The slab was cut from the bulk crystal, with 3 trilayers, of which the lowest is held. Water was split on it, at places that were sought with the learned potential PET-MAD and ranked in r²SCAN+rVV10. Its back has the same ending, which is held too. The cell has r²SCAN+rVV10's own lattice constants. For this record DFT relaxed all but the 49 held atoms of the slab's 138 (Y₄₈H₁₂O₇₈), in a periodic cell of 14.97 by 14.97 Å at 120° (1.94 nm²) that is 30 Å high.", "dft": "Plane-wave PAW DFT in our DFT code, with a cutoff of 540 eV (around which the plane waves fade out), the Γ point alone, Gaussian smearing of 0.01 eV and a dipole correction. Each gas is one molecule in a box, at the same cutoff. Structures were converged on r²SCAN+rVV10's own forces, to 0.03 eV/Å unless a doubt says otherwise, by our optimiser, in which a learned potential only chooses the next point. Each energy is then a single point with a search for lower electronic states, magnetic ones included. The values in HSE06-D3(BJ), rev-vdW-DF2, RPBE and ωB97M-V are such single points on r²SCAN+rVV10's structures, and not those methods' own minima or saddles. RPBE has no dispersion term, so can put a state that dispersion binds, as it does a large adsorbed molecule, far too high.", "search": "Paths were searched with the potential PET-MAD (PET-MAD-S 1.6, learned from r²SCAN without spin), with D3(BJ) added. From 3 choices of reacting atoms it relaxed 224 poses with the bonds half made, tried to climb from 32 of them to saddles, and drove the bonds from 20 other starts, and found 45 paths, repeats included. The choices were of these sorts: at an OH bonded to three Y, with that group's own hydrogen; at an OH bonded to three Y, with the proton of a neighbour, an OH bonded to three Y; at an O atom bonded to four Y, with the proton of a neighbour, an OH bonded to three Y. A second learned potential made 162 further searches for saddles and relaxed 200 poses of the adsorbed gas. 6 of the lowest paths were then tried in DFT. The record gives one that runs downhill from the gas if there is one, and otherwise the lowest, preferring those without side reactions. Each saddle has a negative curvature in DFT, and was followed down on both sides. A lower path, or another reaction altogether, may exist. Any barrier between the gas and the path's start wasn't searched for in DFT.", "zero_point_terms": "They are harmonic, from the vibrations of 17 atoms at and around the reacting bonds, with all the others held. Each is for r²SCAN+rVV10's own states, and needn't suit a method whose value is between others. None is given for a value whose free molecule isn't wholly among those atoms. ", "warnings": "The optimiser's points go through the program's interface for dynamics, which can warn of a trajectory's energy whenever the search jumps to an unrelated structure. A real change of electronic state at a given structure shows against its single point, and is then listed as a doubt."}, "known_errors": ["This sort of step missed our check against measurements. Against 4 measured apparent activation energies, of silanes with silica's OH and of water with Al–CH₃, with zero-point terms added, r²SCAN+rVV10 was off by 0.27 eV on average (31% of their mean size), and too low in 2. On the same structures the error was 0.26 eV (30%) in HSE06-D3(BJ), 0.28 eV (33%) in rev-vdW-DF2, 0.48 eV (56%) in RPBE. Of 5 differences over 0.3 eV between those cases, r²SCAN+rVV10 had the right sign in 3, and was off by 0.45 eV (55%) on average. One reference was measured in supercritical CO₂, and one is our slope through two measured rates. No barrier of a metal precursor, or on a nitride, was checked. As a rough test of energies, one molecule's ligand exchanges in r²SCAN+rVV10 released this share of a whole cycle's measured heat, which includes the film's condensation: 72% for Al₂O₃.", "In 97 random steps of this kind, searched with one potential, a second search with twice the tries found a path more than 0.1 eV lower, or one with no barrier, in 16, where barriers averaged 0.9 eV. Three slower ones hadn't ended, and neither search can find a mechanism that wasn't among its routes.", "On our structures, mostly of non-metals, VASP's single points repeated 133 of r²SCAN+rVV10's barriers to 0.008 eV on average (1% of their mean size), and 159 reaction energies to 0.012 eV (1%). A finer k-mesh moved such values by under 0.01 eV on average (under 1%), and by 0.17 eV at most.", "Energies are electronic ones, extrapolated to no smearing, with no zero-point, thermal or entropy terms and no spin–orbit coupling. They hold for this slab and coverage, and the slab's size wasn't varied for this case."], "doubts": ["Some of these results are doubtful; see the notes after them."], "reacting_bonds": {"site_and_mechanism": "at an O atom bonded to four Y, with the proton of a neighbour, an OH bonded to three Y", "bonds_to_form": ["H137–N146", "Si139–O99"], "bonds_to_break": ["O131–H137"], "bonds_free_to_break_or_stay": ["Si139–N146"]}, "outcome": "Two saddles were found on the path. The path's largest rise is from the adsorbed complex to the products apart.", "values": [{"quantity": "barrier", "definition": "The energy of saddle 2 less that of the adsorbed complex. It's the path's largest rise from a minimum to a later saddle. The path itself starts 0.72 eV above the latter, and no barrier between those two was calculated.", "eV": {"r²SCAN+rVV10": 1.04, "HSE06-D3(BJ)": 1.01, "rev-vdW-DF2": 0.93, "RPBE": 0.89, "ωB97M-V": 1.19}, "agreement": "The slab's 4 methods with dispersion span 0.26 eV, or 25% of r²SCAN+rVV10's value.", "zero_point_term_to_add_eV": {"r²SCAN+rVV10": -0.04}}, {"quantity": "saddle's energy from the gas", "definition": "The energy of saddle 2 less that of the reactants apart. It's negative where the saddle lies below the gas's level.", "eV": {"r²SCAN+rVV10": -0.42, "HSE06-D3(BJ)": -0.71, "rev-vdW-DF2": -0.18, "RPBE": 1.1, "ωB97M-V": -0.26}, "agreement": "The slab's 4 methods with dispersion agree on the sign, and span 0.53 eV, or 126% of r²SCAN+rVV10's value. RPBE, without dispersion, has the opposite sign to r²SCAN+rVV10."}, {"quantity": "reverse barrier", "definition": "The energy of saddle 2 less that of the path's end. It's the largest such rise on the way back from the path's end.", "eV": {"r²SCAN+rVV10": 0.57, "HSE06-D3(BJ)": 0.54, "rev-vdW-DF2": 0.53, "RPBE": 0.6, "ωB97M-V": 0.67}, "agreement": "The slab's 4 methods with dispersion span 0.14 eV, or 25% of r²SCAN+rVV10's value.", "zero_point_term_to_add_eV": {"r²SCAN+rVV10": -0.15}}, {"quantity": "largest rise", "definition": "Each method's own largest rise from one state to a later one, between the reactants and the products, among the states that it calculated. In r²SCAN+rVV10 it's from the adsorbed complex to the products apart.", "eV": {"r²SCAN+rVV10": 1.27, "HSE06-D3(BJ)": 1.41, "rev-vdW-DF2": 1.11, "RPBE": 1.1, "ωB97M-V": 1.38}, "agreement": "The slab's 4 methods with dispersion span 0.30 eV, or 24% of r²SCAN+rVV10's value."}, {"quantity": "adsorption energy", "definition": "The energy of the adsorbed complex less that of the reactants apart. It's negative where the gas binds, before it reacts. Places near the reacting sites were searched, and DFT also began from the lowest pose of a separate search over the whole face.", "eV": {"r²SCAN+rVV10": -1.46, "HSE06-D3(BJ)": -1.72, "rev-vdW-DF2": -1.11, "RPBE": 0.21, "ωB97M-V": -1.45}, "agreement": "The slab's 4 methods with dispersion agree on the sign, and span 0.61 eV, or 42% of r²SCAN+rVV10's value. RPBE, without dispersion, has the opposite sign to r²SCAN+rVV10."}, {"quantity": "reaction energy", "definition": "The energy of the products apart less that of the reactants apart. It's negative where the step releases energy. The surface after was relaxed from this path's end, and may not be in its lowest form.", "eV": {"r²SCAN+rVV10": -0.19, "HSE06-D3(BJ)": -0.31, "rev-vdW-DF2": 0.01, "RPBE": 0.37, "ωB97M-V": -0.07}, "agreement": "The slab's 4 methods with dispersion lie on both sides of zero, and span 0.32 eV, or 168% of r²SCAN+rVV10's value. RPBE, without dispersion, has the opposite sign to r²SCAN+rVV10."}, {"quantity": "reaction energy to the lowest product found", "definition": "The same equation's energy, to the lowest product of a separate search over sites and conformers, which a learned potential proposed and DFT relaxed. No path to that product was calculated. This case's series take this value. Its route or site, before it relaxed: at an OH bonded to three Y, with that group's own hydrogen. In it O132 is bonded to Si139, Y116 and Y111; Si139 is bonded to H142, H140, H141, O132 and Y102.", "eV": {"r²SCAN+rVV10": -1.02, "HSE06-D3(BJ)": -1.11, "rev-vdW-DF2": -0.92, "RPBE": -0.83, "ωB97M-V": -0.97}, "agreement": "The slab's 4 methods with dispersion agree on the sign, and span 0.19 eV, or 19% of r²SCAN+rVV10's value. RPBE, without dispersion, has the same sign as r²SCAN+rVV10."}, {"quantity": "reaction energy before anything leaves", "definition": "The energy of the path's end less that of the reactants apart.", "eV": {"r²SCAN+rVV10": -0.99, "HSE06-D3(BJ)": -1.25, "rev-vdW-DF2": -0.72, "RPBE": 0.5, "ωB97M-V": -0.94}, "agreement": "The slab's 4 methods with dispersion agree on the sign, and span 0.53 eV, or 54% of r²SCAN+rVV10's value. RPBE, without dispersion, has the opposite sign to r²SCAN+rVV10."}, {"quantity": "desorption energy of what leaves", "definition": "The energy of the products apart less that of the path's end. It includes the surface's relaxation afterwards, and no barrier to it was searched for.", "eV": {"r²SCAN+rVV10": 0.81, "HSE06-D3(BJ)": 0.94, "rev-vdW-DF2": 0.72, "RPBE": -0.13, "ωB97M-V": 0.86}, "agreement": "The slab's 4 methods with dispersion agree on the sign, and span 0.22 eV, or 27% of r²SCAN+rVV10's value. RPBE, without dispersion, has the opposite sign to r²SCAN+rVV10."}], "rate_constants": {"about": "log₁₀ of rates in s⁻¹ over one saddle at one site, by harmonic transition-state theory. Each takes its method's energies, and r²SCAN+rVV10's quantum vibrations of the atoms that the zero-point terms cover, with those under 50 cm⁻¹ raised to that. The spread is that of the methods with dispersion. It isn't the whole error, since tunnelling, other paths, anharmonic motion and the other atoms' entropy are left out. None is given where a barrier is too low for the theory, or from a molecule that the method binds by under 3kT. They haven't been checked against measurements, and aren't rates of growth or etching.", "tables": [{"of": "From the adsorbed complex over saddle 2. The molecule can desorb instead, so this doesn't rank gases by how readily they react. The products lie above this saddle, so the whole step can be far slower. ", "rates": [{"celsius": 100, "log10_per_second": {"r²SCAN+rVV10": -1.0, "HSE06-D3(BJ)": -0.6, "rev-vdW-DF2": 0.4, "RPBE": null, "ωB97M-V": -3.1}, "spread_in_decades": 3.5}, {"celsius": 200, "log10_per_second": {"r²SCAN+rVV10": 1.8, "HSE06-D3(BJ)": 2.1, "rev-vdW-DF2": 2.9, "RPBE": null, "ωB97M-V": 0.1}, "spread_in_decades": 2.8}, {"celsius": 300, "log10_per_second": {"r²SCAN+rVV10": 3.6, "HSE06-D3(BJ)": 3.9, "rev-vdW-DF2": 4.6, "RPBE": null, "ωB97M-V": 2.3}, "spread_in_decades": 2.3}, {"celsius": 400, "log10_per_second": {"r²SCAN+rVV10": 4.9, "HSE06-D3(BJ)": 5.1, "rev-vdW-DF2": 5.7, "RPBE": null, "ωB97M-V": 3.7}, "spread_in_decades": 2.0}]}, {"of": "Backwards from the path's end over saddle 2. The molecule can desorb instead, so this doesn't rank gases by how readily they react.", "rates": [{"celsius": 100, "log10_per_second": {"r²SCAN+rVV10": 7.1, "HSE06-D3(BJ)": 7.4, "rev-vdW-DF2": 7.5, "RPBE": null, "ωB97M-V": 5.7}, "spread_in_decades": 1.8}, {"celsius": 200, "log10_per_second": {"r²SCAN+rVV10": 8.3, "HSE06-D3(BJ)": 8.6, "rev-vdW-DF2": 8.7, "RPBE": null, "ωB97M-V": 7.2}, "spread_in_decades": 1.5}, {"celsius": 300, "log10_per_second": {"r²SCAN+rVV10": 9.2, "HSE06-D3(BJ)": 9.4, "rev-vdW-DF2": 9.5, "RPBE": null, "ωB97M-V": 8.3}, "spread_in_decades": 1.2}, {"celsius": 400, "log10_per_second": {"r²SCAN+rVV10": 9.8, "HSE06-D3(BJ)": 10.0, "rev-vdW-DF2": 10.0, "RPBE": null, "ωB97M-V": 9.0}, "spread_in_decades": 1.0}]}]}, "notes": ["Where two minima follow each other on the path, the saddle between them wasn't located. They can differ in conformation or in bonding."], "states": {"about": "All of these are r²SCAN+rVV10's, unless a key names another method. An atom's number is its place in the cell, and a bonded neighbour is any atom within about 1.3 times the sum of the covalent radii, which at a saddle can be a mere contact. Energies count from the surface before the step, with any arriving gas far away. An imaginary wavenumber is from DFT's curvature along a direction that the optimiser's model gave, so its size is a lower limit. Stiff vibrations are the harmonic ones above 1300 cm⁻¹, of the atoms around the reacting bonds alone. A slab's gap and edges are those of the whole thin slab at its k-points, surface states and underside included, so they aren't the material's own. Where a molecule has no bound empty level, its LUMO is a state of its box. The dipole is the whole cell's, and is positive where its positive end is on top.", "in_order": [{"state": "the surface before the step", "is": "a minimum", "lengths_Å": {"O131–H137": 0.96}, "stiff_vibrations_per_cm": [3835], "bonded_neighbours_Å": {"O99": "Y103 2.23, Y102 2.28, Y110 2.33, Y75 2.34", "O131": "H137 0.96, Y115 2.41, Y110 2.50, Y103 2.80", "H137": "O131 0.96"}, "bader_charges_e": {"O99": -1.47, "O131": -1.35, "H137": 0.54}, "gap_eV": {"r²SCAN+rVV10": 3.87, "HSE06-D3(BJ)": 4.67}, "band_edges_from_the_vacuum_eV": {"r²SCAN+rVV10": {"highest_filled": -5.13, "lowest_empty": -1.26}, "HSE06-D3(BJ)": {"highest_filled": -5.8, "lowest_empty": -1.14}}, "dipole_e_Å": 0.03}, {"state": "the arriving gas", "is": "a molecule of SiC₆H₁₇N", "lengths_Å": {"Si139–N146": 1.72}, "stiff_vibrations_per_cm": [1375, 1408, 2146, 2210, 2216, 3000, 3030], "bonded_neighbours_Å": {"Si139": "H141 1.48, H142 1.48, H140 1.49, N146 1.72", "N146": "C144 1.47, C147 1.47, Si139 1.72"}, "bader_charges_e": {"Si139": 2.9, "N146": -1.54}, "homo_lumo_gap_eV": {"r²SCAN+rVV10": 4.97, "HSE06-D3(BJ)": 5.33}}, {"state": "the adsorbed complex", "is": "a minimum off the path, the lowest that was found with the gas whole, which may lie at another site", "energy_eV": -1.46, "lengths_Å": {"Si139–N146": 1.75, "Si139–O121": 1.7, "H140–Y109": 2.3}, "stiff_vibrations_per_cm": [1375, 1407, 1673, 1782, 1884, 3006, 3028, 3831], "bonded_neighbours_Å": {"Y109": "O98 2.23, O84 2.30, O121 2.30, O120 2.31, O100 2.33, O130 2.48, H140 2.30", "O121": "Si139 1.70, Y105 2.25, Y109 2.30, Y103 2.46", "Si139": "H141 1.56, H142 1.57, H140 1.58, O121 1.70, N146 1.75", "H140": "Si139 1.58, Y109 2.30", "N146": "C144 1.47, C147 1.47, Si139 1.75"}, "bader_charges_e": {"Y109": 2.22, "O121": -1.6, "Si139": 3.03, "H140": -0.73, "N146": -1.48, "sum over the atoms from the gas": 0.01}, "gap_eV": {"r²SCAN+rVV10": 3.19, "HSE06-D3(BJ)": 3.9}, "dipole_e_Å": -0.34, "other_bonds_since_the_reactants": "Y109–H140 and O121–Si139 formed"}, {"state": "the path's start", "is": "a minimum", "energy_eV": -0.74, "lengths_Å": {"H137–N146": 4.29, "Si139–O99": 3.58, "O131–H137": 0.96, "Si139–N146": 1.71}, "stiff_vibrations_per_cm": [1369, 1404, 2164, 2196, 2252, 3007, 3029, 3849], "bonded_neighbours_Å": {"O99": "Y103 2.24, Y102 2.28, Y110 2.33, Y75 2.34", "O131": "H137 0.96, Y115 2.38, Y110 2.48", "H137": "O131 0.96", "Si139": "H142 1.48, H141 1.49, H140 1.50, N146 1.71", "N146": "C144 1.47, C147 1.47, Si139 1.71"}, "bader_charges_e": {"O99": -1.46, "O131": -1.35, "H137": 0.53, "Si139": 2.91, "N146": -1.55, "sum over the atoms from the gas": 0.0}, "gap_eV": {"r²SCAN+rVV10": 3.9, "HSE06-D3(BJ)": 4.64}, "dipole_e_Å": 0.42, "other_bonds_since_the_reactants": "Y102–H140 formed"}, {"state": "saddle 1", "is": "a saddle", "energy_eV": -0.48, "lengths_Å": {"H137–N146": 2.87, "Si139–O99": 2.4, "O131–H137": 0.96, "Si139–N146": 1.73}, "angles_deg": {"O131–H137–N146": 127, "Si139–N146–H137": 66, "N146–Si139–O99": 167}, "imaginary_wavenumber_per_cm": 122, "stiff_vibrations_per_cm": [1377, 1409, 1998, 2214, 2254, 2989, 3020, 3819], "bonded_neighbours_Å": {"O99": "Y103 2.25, Y102 2.34, Y110 2.37, Y75 2.69", "O131": "H137 0.96, Y115 2.31, Y110 2.50", "H137": "O131 0.96", "Si139": "H142 1.48, H141 1.48, H140 1.52, N146 1.73, Y103 3.24, Y102 3.29, Y110 3.39", "N146": "C144 1.47, C147 1.47, Si139 1.73"}, "bader_charges_e": {"O99": -1.46, "O131": -1.34, "H137": 0.55, "Si139": 2.91, "N146": -1.51}, "gap_eV": {"r²SCAN+rVV10": 3.71, "HSE06-D3(BJ)": 4.44}, "dipole_e_Å": -0.01, "other_bonds_since_the_reactants": "Y102–Si139, Y102–H140, Y103–Si139, Y103–H141, Y110–Si139 and Y110–H142 formed, and Y103–O131 parted"}, {"state": "intermediate 1", "is": "a minimum", "energy_eV": -0.75, "lengths_Å": {"H137–N146": 2.21, "Si139–O99": 1.79, "O131–H137": 0.97, "Si139–N146": 1.78}, "other_bonds_since_the_reactants": "Y102–H140, Y103–H141 and Y110–H142 formed, and Y75–O99 and Y103–O131 parted"}, {"state": "intermediate 2", "is": "a minimum", "energy_eV": -0.73, "lengths_Å": {"H137–N146": 2.16, "Si139–O99": 1.86, "O131–H137": 0.97, "Si139–N146": 1.81}, "other_bonds_since_the_reactants": "Y102–H140, Y103–H141, Y110–H142 and O131–Si139 formed, and Y75–O99 and Y110–O131 parted"}, {"state": "saddle 2", "is": "a saddle", "energy_eV": -0.42, "lengths_Å": {"H137–N146": 1.33, "Si139–O99": 1.81, "O131–H137": 1.21, "Si139–N146": 1.94}, "angles_deg": {"O131–H137–N146": 139, "Si139–N146–H137": 70, "N146–Si139–O99": 166}, "imaginary_wavenumber_per_cm": 1155, "bonded_neighbours_Å": {"O99": "Si139 1.81, Y103 2.37, Y110 2.40, Y102 2.42, Y75 2.81", "O131": "H137 1.21, Si139 1.89, Y115 2.45, Y103 2.49", "H137": "O131 1.21, N146 1.33", "Si139": "H142 1.54, H141 1.56, H140 1.58, O99 1.81, O131 1.89, N146 1.94, Y103 2.85, Y110 3.00", "N146": "H137 1.33, C144 1.48, C147 1.48, Si139 1.94"}, "bader_charges_e": {"O99": -1.57, "O131": -1.49, "H137": 0.54, "Si139": 3.05, "N146": -1.33}, "gap_eV": {"r²SCAN+rVV10": 3.45, "HSE06-D3(BJ)": 4.16}, "dipole_e_Å": -0.29, "other_bonds_since_the_reactants": "Y102–H140, Y103–H141 and Y110–H142 formed, and Y75–O99 and Y110–O131 parted"}, {"state": "the path's end", "is": "a minimum", "energy_eV": -0.99, "lengths_Å": {"H137–N146": 1.02, "Si139–O99": 1.81, "O131–H137": 2.14, "Si139–N146": 2.11}, "bonded_neighbours_Å": {"O99": "Si139 1.81, Y103 2.38, Y102 2.39, Y110 2.42, Y75 2.76", "O131": "Si139 1.73, Y115 2.36, Y103 2.49", "H137": "N146 1.02", "Si139": "H142 1.54, H141 1.57, H140 1.60, O131 1.73, O99 1.81, N146 2.11, Y103 2.80, Y110 2.94", "N146": "H137 1.02, C144 1.49, C147 1.50, Si139 2.11"}, "bader_charges_e": {"O99": -1.57, "O131": -1.58, "H137": 0.4, "Si139": 3.06, "N146": -1.15}, "gap_eV": {"r²SCAN+rVV10": 3.84, "HSE06-D3(BJ)": 4.53}, "dipole_e_Å": 0.18, "other_bonds_since_the_reactants": "Y102–H140, Y103–H141, Y110–H142 and O131–Si139 formed, and Y110–O131 parted"}, {"state": "the surface after the step", "is": "a minimum", "lengths_Å": {"Si139–O99": 1.73}, "stiff_vibrations_per_cm": [1466, 1947, 2046], "bonded_neighbours_Å": {"O99": "Si139 1.73, Y102 2.34, Y103 2.36, Y110 2.55, Y75 2.79", "O131": "Si139 1.73, Y115 2.39, Y110 2.57, Y103 2.66", "Si139": "H142 1.51, H141 1.53, H140 1.65, O131 1.73, O99 1.73, Y103 2.81, Y110 2.86"}, "bader_charges_e": {"O99": -1.59, "O131": -1.59, "Si139": 3.0}, "gap_eV": {"r²SCAN+rVV10": 3.61, "HSE06-D3(BJ)": 4.28}, "band_edges_from_the_vacuum_eV": {"r²SCAN+rVV10": {"highest_filled": -5.26, "lowest_empty": -1.65}, "HSE06-D3(BJ)": {"highest_filled": -5.83, "lowest_empty": -1.55}}, "dipole_e_Å": -0.46, "other_bonds_since_the_reactants": "Y102–H140, Y103–H141 and O131–Si139 formed"}, {"state": "the leaving gas", "is": "a molecule of C₆H₁₅N", "lengths_Å": {"H137–N146": 1.02}, "stiff_vibrations_per_cm": [1307, 1338, 1345, 1494, 2900, 3013, 3468], "bonded_neighbours_Å": {"H137": "N146 1.02", "N146": "H137 1.02, C144 1.46, C147 1.46"}, "bader_charges_e": {"H137": 0.33, "N146": -1.04}, "homo_lumo_gap_eV": {"r²SCAN+rVV10": 5.03, "HSE06-D3(BJ)": 5.45}}]}, "structures": {"about": "Positions in Å of the reacting groups and the atoms that hold them, with the vacuum along +z. The slab is periodic in its plane, so two bonded atoms may be printed a cell apart. The minima and saddles are r²SCAN+rVV10's.", "the path's start": "Y75 0.23 10.94 11.54; O99 0.21 10.66 13.87; Y102 -1.96 10.02 14.15; Y103 2.18 9.63 14.16; Y110 0.09 12.92 14.42; Y115 3.83 13.11 14.57; O131 2.02 12.08 15.73; H137 1.97 11.94 16.67; Si139 0.00 9.71 17.31; H140 -1.17 9.49 16.40; H141 1.20 9.26 16.56; H142 0.05 11.15 17.64; C143 -0.14 9.19 21.22; C144 -0.88 9.38 19.89; C145 -2.30 8.83 19.96; N146 -0.11 8.82 18.76; C147 0.14 7.37 18.78; C148 -0.47 6.68 17.56; C149 1.64 7.07 18.89; H150 -0.04 8.14 21.47; H151 0.86 9.63 21.17; H152 -0.69 9.67 22.03; H153 -0.94 10.45 19.70; H154 -2.32 7.76 20.15; H155 -2.83 9.02 19.02; H156 -2.86 9.32 20.76; H157 -0.35 6.96 19.67; H158 0.05 7.04 16.67; H159 -1.53 6.89 17.46; H160 -0.33 5.59 17.59; H161 2.06 7.55 19.77; H162 1.82 6.00 18.97; H163 2.17 7.45 18.01", "saddle 1": "Y75 0.22 10.94 11.52; O99 0.24 10.60 14.19; Y102 -2.03 10.00 14.21; Y103 2.22 9.55 14.10; Y110 0.09 12.95 14.48; Y115 3.83 13.13 14.58; O131 2.07 12.41 15.90; H137 2.05 12.28 16.85; Si139 0.25 10.28 16.57; H140 -0.89 9.33 16.25; H141 1.48 9.55 16.17; H142 -0.33 11.64 16.51; C143 0.57 11.83 20.16; C144 -0.23 10.94 19.21; C145 -1.18 10.01 19.97; N146 0.62 10.22 18.26; C147 1.57 9.26 18.84; C148 1.31 7.82 18.40; C149 3.03 9.65 18.57; H150 1.22 11.24 20.80; H151 1.18 12.53 19.60; H152 -0.10 12.40 20.81; H153 -0.86 11.61 18.60; H154 -0.63 9.33 20.62; H155 -1.78 9.42 19.27; H156 -1.86 10.59 20.60; H157 1.43 9.29 19.92; H158 1.52 7.68 17.33; H159 0.26 7.54 18.57; H160 1.95 7.12 18.95; H161 3.21 10.67 18.90; H162 3.71 8.99 19.10; H163 3.27 9.58 17.50", "saddle 2": "Y75 0.22 10.94 11.50; O99 0.26 10.74 14.30; Y102 -2.06 10.01 14.30; Y103 2.31 9.57 14.17; Y110 -0.12 13.11 14.37; Y115 3.77 13.01 14.63; O131 2.27 11.45 15.79; H137 2.22 11.19 16.97; Si139 0.55 10.73 16.08; H140 -0.86 10.08 16.38; H141 1.16 9.30 16.00; H142 -0.02 12.14 16.33; C143 2.11 12.39 19.62; C144 0.97 11.98 18.69; C145 -0.35 11.82 19.43; N146 1.31 10.80 17.87; C147 1.56 9.57 18.66; C148 0.45 8.53 18.57; C149 2.92 8.97 18.30; H150 2.28 11.66 20.41; H151 3.04 12.52 19.07; H152 1.87 13.34 20.11; H153 0.84 12.80 17.97; H154 -0.30 11.03 20.18; H155 -1.15 11.58 18.73; H156 -0.62 12.75 19.95; H157 1.62 9.87 19.71; H158 0.40 8.09 17.57; H159 -0.52 8.96 18.79; H160 0.64 7.72 19.28; H161 3.72 9.70 18.46; H162 3.13 8.10 18.93; H163 2.97 8.66 17.26", "the path's end": "Y75 0.23 10.94 11.51; O99 0.24 10.72 14.26; Y102 -2.04 10.02 14.31; Y103 2.32 9.58 14.16; Y110 -0.10 13.11 14.36; Y115 3.71 12.97 14.66; O131 2.17 11.52 15.71; H137 2.16 10.99 17.78; Si139 0.64 10.80 16.02; H140 -0.77 10.12 16.36; H141 1.21 9.35 16.04; H142 -0.03 12.16 16.35; C143 1.61 12.30 20.01; C144 0.72 11.95 18.82; C145 -0.74 11.78 19.22; N146 1.20 10.77 18.06; C147 1.25 9.49 18.83; C148 0.10 8.54 18.52; C149 2.60 8.81 18.60; H150 1.57 11.55 20.80; H151 2.65 12.41 19.69; H152 1.29 13.25 20.44; H153 0.78 12.77 18.10; H154 -0.86 10.99 19.97; H155 -1.35 11.55 18.35; H156 -1.11 12.71 19.66; H157 1.18 9.75 19.90; H158 0.17 8.16 17.50; H159 -0.87 9.03 18.63; H160 0.13 7.70 19.21; H161 3.42 9.45 18.94; H162 2.65 7.87 19.16; H163 2.74 8.59 17.54"}, "notes_on_the_results": {"doubts": ["The path's start lies 0.72 eV above the adsorbed complex. No path up to it was converged, so a higher saddle may lie there. Or a much easier way may start from that complex.", "This path's product lies 0.8 eV above the lowest that was found in r²SCAN+rVV10, so the rise to it is this path's alone, and the step's may be far lower."]}, "run_times": ["search for the step's paths with the learned potential PET-MAD and D3(BJ) (163 atoms): 8,939 s on 16 vCPUs (AMD EPYC).", "first guesses at the step's saddles with the learned potential PET-MAD and D3(BJ) (163 atoms): 648 s on 16 vCPUs (AMD EPYC).", "searches for saddles and their ends with a learned potential, and not DFT, 3 runs (163 atoms): 13 to 314 s each on one shared H100.", "turning groups about their bonds, with no energies: 3 s on 4 vCPUs (AMD EPYC).", "relaxations with a learned potential, and not DFT, 2 runs (141 to 163 atoms): 31 to 37 s each on one shared H100.", "checks of the proposed structures with the learned potential PET-MAD and D3(BJ), 2 runs (163 atoms): 135 to 850 s each on 8 vCPUs (AMD EPYC).", "r²SCAN+rVV10 relaxation in our DFT code, with the learned potential PET-MAD choosing the steps, 9 runs (138 to 163 atoms): 57 to 409 s each on 16 vCPUs (AMD EPYC, AMD EPYC 9755, Intel Xeon).", "r²SCAN+rVV10 single point in our DFT code, with a search for lower electronic states, 15 runs (138 to 163 atoms): 129 to 650 s each on 16 vCPUs (AMD EPYC, AMD EPYC 9755, Intel Xeon).", "r²SCAN+rVV10 relaxation of a molecule in our DFT code, with the learned potential PET-MAD choosing the steps, 3 runs (22 to 25 atoms): 45 to 91 s each on 8 vCPUs (AMD EPYC, Intel Xeon).", "r²SCAN+rVV10 single point of a molecule in our DFT code, with a search for lower electronic states, 3 runs (22 to 25 atoms): 47 to 92 s each on 8 vCPUs (AMD EPYC, Intel Xeon).", "r²SCAN+rVV10 search for saddles and their ends in our DFT code, with the learned potential PET-MAD choosing the steps, 2 runs (163 atoms): 1,437 to 1,900 s each on 16 vCPUs (AMD EPYC, Intel Xeon).", "search for the lowest product with the learned potential PET-MAD and D3(BJ) (163 atoms): 527 s on 16 vCPUs (AMD EPYC).", "rev-vdW-DF2 single point in our DFT code, with a search for lower electronic states, 2 runs (138 to 141 atoms): 109 to 210 s each on 16 vCPUs (AMD EPYC, Intel Xeon).", "RPBE single point in our DFT code, with a search for lower electronic states, 2 runs (138 to 141 atoms): 66 to 71 s each on 16 vCPUs (AMD EPYC, Intel Xeon).", "HSE06-D3(BJ) single point in our DFT code, with a search for lower electronic states, 2 runs (138 to 141 atoms): 640 to 922 s each on 16 vCPUs (AMD EPYC 9755, Intel Xeon).", "a run of our DFT code that needed more memory, 3 runs (138 to 141 atoms): 1,488 to 2,552 s each on 16 vCPUs (AMD EPYC 9755, Intel Xeon).", "ωB97M-V single point in our DFT code, with a search for lower electronic states (141 atoms): 75 s on one H100.", "rev-vdW-DF2 single point of a molecule in our DFT code, with a search for lower electronic states, 2 runs (22 to 25 atoms): 30 to 32 s each on 8 vCPUs (AMD EPYC).", "RPBE single point of a molecule in our DFT code, with a search for lower electronic states, 2 runs (22 to 25 atoms): 18 to 33 s each on 8 vCPUs (AMD EPYC, AMD EPYC 9845).", "HSE06-D3(BJ) single point of a molecule in our DFT code, with a search for lower electronic states (25 atoms): 13 s on one H200.", "ωB97M-V single point of a molecule in our DFT code, with a search for lower electronic states (25 atoms): 18 s on one H200.", "HSE06-D3(BJ) single point of a molecule in our DFT code, with a search for lower electronic states (22 atoms): 85 s on 16 vCPUs (Intel Xeon).", "ωB97M-V single point of a molecule in our DFT code, with a search for lower electronic states (22 atoms): 103 s on 16 vCPUs (Intel Xeon Platinum 8488C).", "ωB97M-V single point in our DFT code, with a search for lower electronic states (138 atoms): 3,072 s on 32 vCPUs (AMD EPYC 9755).", "rev-vdW-DF2 single points on 6 structures in our DFT code, with a search for lower electronic states (163 atoms): 1,109 s on 16 vCPUs (AMD EPYC 9755).", "RPBE single points on 6 structures in our DFT code, with a search for lower electronic states (163 atoms): 844 s on 16 vCPUs (AMD EPYC 9755).", "HSE06-D3(BJ) single points on 6 structures in our DFT code, with a search for lower electronic states (163 atoms): 8,314 s on 16 vCPUs (AMD EPYC 9755).", "ωB97M-V single points on 6 structures in our DFT code, with a search for lower electronic states (163 atoms): 378 s on one H100.", "r²SCAN+rVV10 force constants by finite differences in our DFT code, 7 runs (138 to 163 atoms): 888 to 5,108 s each on 16 vCPUs (AMD EPYC, AMD EPYC 9755, Intel Xeon).", "r²SCAN+rVV10 force constants by finite differences in our DFT code, 2 runs (22 to 25 atoms): 212 to 403 s each on 8 vCPUs (AMD EPYC).", "search for paths from the adsorbed complex with the learned potential PET-MAD and D3(BJ) (163 atoms): 6,352 s on 8 vCPUs (AMD EPYC 9755)."]}